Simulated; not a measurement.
{"material": "amorphous La₀.₈Sc₀.₂O₁.₅ on monolayer MoS₂", "family": "amorphous insulators on monolayer channels", "design": {"channel": "MoS2", "host": "La", "guest": "Sc", "share": 0.2, "nitrogen": 0}, "what": "one periodic stack of amorphous La₀.₈Sc₀.₂O₁.₅ and monolayer MoS₂, with two interfaces", "formula": "La32Mo12Sc8H8O64S24", "method": "A stack is periodic, with one perfect trigonal prismatic sheet of 12 formula units between the two faces of a film of the insulator. The film was melted and quenched alone by the learned potential PET-MAD, with every mass set to 25 u, and four hydrogens on each face, which extra anions balance (two H₂O in an oxide). Restraints kept it within 21 Å, the anions apart, and each hydrogen on an anion near its face. That potential, with D3's dispersion, laid the sheet on the film and set the stack's height. Then r²SCAN+rVV10 relaxed its atoms for up to about eight steps at Γ, and r²SCAN at one other k-point lined up the sheet and the film's middle by the potentials at their atoms. The insulator's edges are medians over 6 cells of the glass alone, which PET-MAD quenched and r²SCAN relaxed. They are from PBE0 with 1/ε∞ of exact exchange, in one snapshot of PET-MAD's zero-point and 300 K vibrations. The sheet is cut from the 2H crystal, as r²SCAN+rVV10 relaxes that. Its edges are the free sheet's in HSE06, each moved as spin–orbit coupling moves r²SCAN's. The code is our DFT code, but for the crystal, the spin–orbit shifts and the glass's ε∞, which are VASP's.", "check_against_measurements": {"summary": "This method failed its check, against 20 barriers for holes by photoemission on MoS₂ and WS₂ of one or more layers. A change of insulator was 1.31 eV off (root mean square), where 0.5 was allowed and predicting no change gives 1.28. The values were 1.0 eV off, and the worst, one each of TiO₂ and ZnO, 2.5 eV. Three changes of channel on silica were 0.95 eV off, against 0.57. Six conduction edges by internal photoemission were from 0.4 eV too low to 1.4 eV too high. These figures are from before hydrogen was tethered to the anions in the melt. The channel's gap, which the barrier for electrons subtracts, is unchecked, as are the density, the permittivity and the bonds.", "properties": {}}, "caveats": ["The barriers rest on the dipoles of the film's faces, which the potential and the assumed amount of hydrogen set, and the standard errors leave that out. The potential feels no long-range field, and nothing keeps a film unpolarised. So a stack's barriers are for the film's middle, between faces whose own can differ by 2 eV. An insulator that is grown on a sheet may meet it quite differently, and its screening of the sheet's gap isn't included.", "A stack has a gap if r²SCAN gives it over 0.3 eV at its one k-point. The others are averaged in, and the mean is unsound if they are the majority.", "By our own rule, a cell is partly crystallised if its cations' strongest Bragg peak is over half a perfect crystal's. Glassy ones have 0.15 to 0.4 of it, and some lie between.", "The hybrid's gaps of these glasses can miss those of real films by about 2 eV either way. Silica's is 9.9 eV against a measured 8.9 (Afanas'ev and Stesmans, 2000).", "The quick quench leaves defects in some films, such as molecules of water, or silicon with under four anions."], "this_stack": {"electron_barrier_ev": 3.765, "hole_barrier_ev": -0.527, "r2scan_gap_at_one_k_point_ev": 0.79}, "mean_of_all_stacks": {"electron_barrier_ev": 3.79, "hole_barrier_ev": -0.552, "percent_with_a_gap": 93.333}, "partly_crystallised": false, "strongest_bragg_peak_of_the_cations": 0.362, "closest_pair_across_without_hydrogen": {"atoms": "S–O", "angstrom": 2.73}, "hydrogens_on_no_anion": 0, "oxygens_with_two_or_more_hydrogens": 0, "quench_ps": 15.0, "structure_from_learned_potential": {"lattice_angstrom": [[11.0, 0.0, 0.0], [-5.5, 9.526, 0.0], [0.0, 0.0, 24.958]], "sites_fractional": [["Mo", 0.1535, 0.6493, 0.0567], ["S", 0.8215, 0.3173, 0.9942], ["S", 0.8188, 0.317, 0.119], ["Mo", 0.3191, 0.9829, 0.0549], ["S", 0.9878, 0.6501, 0.9942], ["S", 0.9874, 0.6497, 0.1189], ["Mo", 0.154, 0.1493, 0.0558], ["S", 0.8223, 0.8157, 0.9965], ["S", 0.8216, 0.8159, 0.12], ["Mo", 0.3198, 0.4821, 0.0573], ["S", 0.9833, 0.1491, 0.9953], ["S", 0.9889, 0.1502, 0.1191], ["Mo", 0.4861, 0.8158, 0.0577], ["S", 0.1535, 0.4821, 0.995], ["S", 0.154, 0.4835, 0.12], ["Mo", 0.4875, 0.3159, 0.0547], ["S", 0.1523, 0.9826, 0.9932], ["S", 0.1559, 0.9846, 0.1183], ["Mo", 0.6542, 0.6485, 0.0575], ["S", 0.32, 0.3179, 0.9933], ["S", 0.3214, 0.3148, 0.1182], ["Mo", 0.821, 0.9826, 0.0578], ["S", 0.4878, 0.6499, 0.9957], ["S", 0.4864, 0.6485, 0.1198], ["Mo", 0.6536, 0.1509, 0.0558], ["S", 0.3212, 0.8159, 0.9941], ["S", 0.3184, 0.8183, 0.1183], ["Mo", 0.821, 0.4837, 0.0563], ["S", 0.4877, 0.1486, 0.9923], ["S", 0.4845, 0.1477, 0.1162], ["Mo", 0.9895, 0.817, 0.0571], ["S", 0.6558, 0.4852, 0.9932], ["S", 0.6534, 0.4805, 0.1182], ["Mo", 0.9867, 0.3171, 0.0576], ["S", 0.6535, 0.9814, 0.996], ["S", 0.6554, 0.9865, 0.1187], ["O", 0.2919, 0.3115, 0.3077], ["La", 0.8583, 0.9427, 0.634], ["O", 0.5986, 0.4966, 0.2557], ["Sc", 0.9188, 0.2137, 0.8792], ["O", 0.9819, 0.8782, 0.3672], ["O", 0.1682, 0.9458, 0.7265], ["O", 0.8595, 0.7234, 0.6419], ["O", 0.9079, 0.1359, 0.8078], ["O", 0.0715, 0.9567, 0.5872], ["Sc", 0.363, 0.0767, 0.501], ["O", 0.7192, 0.1359, 0.8857], ["O", 0.1262, 0.3411, 0.5043], ["O", 0.5308, 0.3015, 0.6446], ["O", 0.6779, 0.9195, 0.5721], ["Sc", 0.1779, 0.5683, 0.6937], ["O", 0.5125, 0.5589, 0.7891], ["O", 0.0309, 0.1982, 0.372], ["O", 0.4029, 0.9282, 0.5312], ["La", 0.787, 0.9517, 0.3814], ["O", 0.1332, 0.6976, 0.6498], ["La", 0.3556, 0.8305, 0.3184], ["O", 0.8263, 0.4719, 0.5892], ["La", 0.3189, 0.6918, 0.4705], ["La", 0.7902, 0.5349, 0.3231], ["La", 0.1122, 0.685, 0.8554], ["O", 0.6087, 0.9971, 0.3248], ["La", 0.9612, 0.7098, 0.7231], ["O", 0.9535, 0.2382, 0.2475], ["La", 0.6945, 0.2359, 0.6562], ["La", 0.594, 0.1811, 0.3761], ["O", 0.0062, 0.8552, 0.8575], ["La", 0.0835, 0.0592, 0.7887], ["La", 0.1511, 0.4096, 0.3092], ["O", 0.8481, 0.9782, 0.4747], ["La", 0.3622, 0.8909, 0.7468], ["O", 0.9544, 0.3686, 0.6764], ["O", 0.8714, 0.5107, 0.4093], ["O", 0.6165, 0.5338, 0.5643], ["O", 0.5437, 0.2271, 0.2259], ["O", 0.7029, 0.1655, 0.7415], ["La", 0.0195, 0.7242, 0.5755], ["O", 0.3224, 0.1937, 0.5513], ["La", 0.7396, 0.6766, 0.8361], ["O", 0.3222, 0.8885, 0.836], ["O", 0.7556, 0.4592, 0.709], ["O", 0.3235, 0.6494, 0.8795], ["O", 0.763, 0.1411, 0.416], ["La", 0.6716, 0.7351, 0.5082], ["La", 0.7191, 0.4447, 0.4971], ["O", 0.2135, 0.4689, 0.6312], ["O", 0.5665, 0.383, 0.3551], ["Sc", 0.6989, 0.5235, 0.635], ["O", 0.1355, 0.658, 0.7629], ["O", 0.7969, 0.7969, 0.7599], ["O", 0.5594, 0.7826, 0.4333], ["La", 0.9897, 0.3492, 0.4336], ["La", 0.0722, 0.1108, 0.5184], ["La", 0.4758, 0.3682, 0.7311], ["O", 0.2689, 0.2624, 0.6708], ["O", 0.3815, 0.6244, 0.2983], ["O", 0.3838, 0.7084, 0.7029], ["O", 0.0953, 0.6141, 0.5062], ["O", 0.4559, 0.011, 0.6595], ["O", 0.5497, 0.1935, 0.4696], ["Sc", 0.0874, 0.273, 0.6766], ["O", 0.0248, 0.4159, 0.8533], ["La", 0.897, 0.3789, 0.7712], ["O", 0.2743, 0.8187, 0.4032], ["O", 0.9575, 0.0809, 0.71], ["Sc", 0.7572, 0.0175, 0.7532], ["O", 0.6766, 0.7174, 0.3317], ["La", 0.4598, 0.8204, 0.6135], ["O", 0.6938, 0.8283, 0.8881], ["La", 0.4801, 0.5503, 0.3834], ["O", 0.9931, 0.1815, 0.6018], ["O", 0.5876, 0.5334, 0.4548], ["O", 0.8352, 0.2894, 0.5123], ["La", 0.1761, 0.0955, 0.3655], ["O", 0.228, 0.5082, 0.3975], ["O", 0.2962, 0.2544, 0.7918], ["La", 0.0186, 0.4114, 0.5737], ["O", 0.1483, 0.4045, 0.7464], ["O", 0.506, 0.8845, 0.2308], ["La", 0.2585, 0.4328, 0.8253], ["O", 0.5704, 0.8735, 0.7871], ["La", 0.6756, 0.0607, 0.5002], ["O", 0.7601, 0.3159, 0.3091], ["O", 0.8791, 0.7055, 0.5001], ["O", 0.1925, 0.0265, 0.4558], ["O", 0.6633, 0.8957, 0.684], ["O", 0.1116, 0.2038, 0.8794], ["La", 0.2841, 0.0756, 0.639], ["O", 0.3792, 0.0938, 0.3229], ["La", 0.0353, 0.7541, 0.4295], ["O", 0.544, 0.5626, 0.674], ["Sc", 0.5652, 0.7138, 0.7294], ["La", 0.3833, 0.4304, 0.5893], ["O", 0.4278, 0.6495, 0.5463], ["La", 0.6991, 0.1393, 0.2486], ["La", 0.5753, 0.6868, 0.2511], ["Sc", 0.4607, 0.3007, 0.2858], ["O", 0.8846, 0.5851, 0.8124], ["La", 0.5343, 0.9189, 0.875], ["O", 0.097, 0.6288, 0.2963], ["H", 0.9884, 0.2146, 0.216], ["H", 0.4599, 0.8663, 0.1965], ["H", 0.5891, 0.3096, 0.2035], ["H", 0.0825, 0.6294, 0.2582], ["H", 0.3164, 0.6154, 0.9157], ["H", 0.1647, 0.1994, 0.9092], ["H", 0.029, 0.9073, 0.8906], ["H", 0.7396, 0.854, 0.9225]]}, "structure_after_r2scan": {"lattice_angstrom": [[11.0, 0.0, 0.0], [-5.5, 9.526, 0.0], [0.0, 0.0, 24.958]], "sites_fractional": [["Mo", 0.1352, 0.601, 0.06], ["S", 0.8013, 0.2691, 0.9973], ["S", 0.8026, 0.2695, 0.1228], ["Mo", 0.3027, 0.9362, 0.0595], ["S", 0.9697, 0.6027, 0.9972], ["S", 0.9697, 0.602, 0.1231], ["Mo", 0.136, 0.1023, 0.0596], ["S", 0.8047, 0.7677, 0.9978], ["S", 0.8024, 0.769, 0.123], ["Mo", 0.3019, 0.4345, 0.0601], ["S", 0.9677, 0.1016, 0.9968], ["S", 0.9693, 0.1021, 0.122], ["Mo", 0.4694, 0.7688, 0.0606], ["S", 0.1358, 0.4353, 0.9971], ["S", 0.1351, 0.4344, 0.1227], ["Mo", 0.4699, 0.2684, 0.0596], ["S", 0.1352, 0.935, 0.9971], ["S", 0.1372, 0.937, 0.1226], ["Mo", 0.6363, 0.6025, 0.0598], ["S", 0.3036, 0.269, 0.9974], ["S", 0.3031, 0.2679, 0.1226], ["Mo", 0.8026, 0.935, 0.0594], ["S", 0.4694, 0.6021, 0.9976], ["S", 0.4686, 0.6011, 0.1227], ["Mo", 0.6357, 0.1028, 0.0601], ["S", 0.3023, 0.7694, 0.9977], ["S", 0.301, 0.7686, 0.1222], ["Mo", 0.8028, 0.4361, 0.0603], ["S", 0.4701, 0.1019, 0.9965], ["S", 0.4675, 0.1011, 0.1221], ["Mo", 0.9701, 0.7691, 0.0607], ["S", 0.6368, 0.4362, 0.9969], ["S", 0.6354, 0.4361, 0.1217], ["Mo", 0.9683, 0.2688, 0.0597], ["S", 0.6348, 0.9363, 0.9984], ["S", 0.6385, 0.9362, 0.1225], ["O", 0.2887, 0.315, 0.2979], ["La", 0.8652, 0.9598, 0.6317], ["O", 0.6088, 0.5117, 0.2479], ["Sc", 0.9394, 0.2284, 0.8803], ["O", 0.9839, 0.8913, 0.363], ["O", 0.1743, 0.9593, 0.7273], ["O", 0.8667, 0.7405, 0.6406], ["O", 0.9109, 0.1483, 0.8098], ["O", 0.0764, 0.9751, 0.5839], ["Sc", 0.3612, 0.0872, 0.4971], ["O", 0.7477, 0.1084, 0.9074], ["O", 0.1398, 0.3672, 0.5039], ["O", 0.5356, 0.3185, 0.6395], ["O", 0.6835, 0.9407, 0.571], ["Sc", 0.1862, 0.5847, 0.6923], ["O", 0.5182, 0.5768, 0.7877], ["O", 0.0456, 0.2209, 0.3705], ["O", 0.3885, 0.9411, 0.5362], ["La", 0.792, 0.9708, 0.3796], ["O", 0.1422, 0.716, 0.6493], ["La", 0.3627, 0.8338, 0.3241], ["O", 0.833, 0.4896, 0.5885], ["La", 0.3193, 0.705, 0.471], ["La", 0.7907, 0.5587, 0.3221], ["La", 0.1175, 0.6987, 0.8539], ["O", 0.6151, 0.0085, 0.3239], ["La", 0.9705, 0.7242, 0.7197], ["O", 0.9476, 0.2385, 0.2447], ["La", 0.7017, 0.2552, 0.6561], ["La", 0.5995, 0.2039, 0.3752], ["O", 0.0116, 0.8747, 0.8568], ["La", 0.0945, 0.078, 0.7836], ["La", 0.1524, 0.4177, 0.3077], ["O", 0.8502, 0.9959, 0.4718], ["La", 0.3691, 0.9078, 0.7461], ["O", 0.9648, 0.3913, 0.6764], ["O", 0.868, 0.5201, 0.4069], ["O", 0.6222, 0.5519, 0.5623], ["O", 0.5525, 0.2503, 0.2159], ["O", 0.7145, 0.1829, 0.7422], ["La", 0.0271, 0.7434, 0.573], ["O", 0.3264, 0.2101, 0.5466], ["La", 0.748, 0.6925, 0.8318], ["O", 0.3347, 0.8992, 0.8387], ["O", 0.7525, 0.4697, 0.708], ["O", 0.3344, 0.6622, 0.8841], ["O", 0.7717, 0.1644, 0.4129], ["La", 0.6757, 0.7523, 0.506], ["La", 0.7252, 0.4609, 0.4961], ["O", 0.2227, 0.4858, 0.631], ["O", 0.5635, 0.4025, 0.351], ["Sc", 0.7043, 0.5407, 0.6323], ["O", 0.1445, 0.6711, 0.7634], ["O", 0.8053, 0.8175, 0.7578], ["O", 0.5609, 0.7971, 0.4292], ["La", 0.9947, 0.3728, 0.4325], ["La", 0.0777, 0.1303, 0.5151], ["La", 0.4802, 0.3843, 0.727], ["O", 0.2718, 0.2707, 0.6708], ["O", 0.3872, 0.6313, 0.2956], ["O", 0.3911, 0.7265, 0.7035], ["O", 0.0917, 0.6257, 0.5018], ["O", 0.4637, 0.0303, 0.6621], ["O", 0.5521, 0.2047, 0.4684], ["Sc", 0.0956, 0.2896, 0.6744], ["O", 0.0273, 0.4306, 0.856], ["La", 0.9091, 0.3948, 0.7699], ["O", 0.2843, 0.848, 0.4065], ["O", 0.9624, 0.0995, 0.7093], ["Sc", 0.7669, 0.033, 0.7513], ["O", 0.6828, 0.7257, 0.3287], ["La", 0.4652, 0.8386, 0.6126], ["O", 0.6794, 0.8018, 0.8998], ["La", 0.4824, 0.5655, 0.383], ["O", 0.9987, 0.2005, 0.6011], ["O", 0.591, 0.5487, 0.4539], ["O", 0.8407, 0.3047, 0.5114], ["La", 0.18, 0.1069, 0.3604], ["O", 0.2331, 0.5359, 0.3936], ["O", 0.3068, 0.2723, 0.794], ["La", 0.0243, 0.428, 0.5729], ["O", 0.1556, 0.4175, 0.7457], ["O", 0.4943, 0.8955, 0.2299], ["La", 0.272, 0.4542, 0.8224], ["O", 0.5825, 0.8876, 0.7885], ["La", 0.6818, 0.0786, 0.4979], ["O", 0.752, 0.3327, 0.303], ["O", 0.8836, 0.7233, 0.4985], ["O", 0.1918, 0.0441, 0.4519], ["O", 0.6693, 0.9136, 0.6833], ["O", 0.1293, 0.2339, 0.8853], ["La", 0.2961, 0.0925, 0.6331], ["O", 0.3916, 0.1144, 0.3187], ["La", 0.0372, 0.7702, 0.4276], ["O", 0.5497, 0.5802, 0.672], ["Sc", 0.5722, 0.7296, 0.7268], ["La", 0.3868, 0.4458, 0.584], ["O", 0.4349, 0.6699, 0.5446], ["La", 0.6933, 0.1496, 0.2488], ["La", 0.5804, 0.702, 0.2497], ["Sc", 0.4638, 0.3119, 0.2815], ["O", 0.8932, 0.6018, 0.8115], ["La", 0.5406, 0.9147, 0.8741], ["O", 0.1075, 0.6437, 0.2964], ["H", 0.9877, 0.1967, 0.222], ["H", 0.43, 0.8685, 0.2002], ["H", 0.6115, 0.3513, 0.2107], ["H", 0.0934, 0.6519, 0.2587], ["H", 0.3323, 0.6209, 0.9185], ["H", 0.1909, 0.2161, 0.9071], ["H", 0.0356, 0.932, 0.8887], ["H", 0.7574, 0.8871, 0.9142]]}, "definitions": "The barrier for holes is the channel's valence edge less the insulator's, and that for electrons is the insulator's conduction edge less the channel's. By our own rule, the glass's valence edge passes over one filled level for every 20 anions, which in oxides usually puts it 0.2 to 0.7 eV under the highest, and with nitrogen can put it further. Its conduction edge passes over up to as many empty levels that are spread over fewer than ten atoms.", "run_times": ["r²SCAN and HSE06 on the channel in our DFT code, 2 runs (3 to 12 atoms): 8 to 30 s each on 16 vCPUs (AMD EPYC, Intel Xeon).", "melt, quench and vibrations of the glass with PET-MAD, 6 runs (100 atoms): 1,864 to 2,225 s each on 4 vCPUs (AMD EPYC).", "r²SCAN relaxation of the glass in our DFT code, 6 runs (100 atoms): 293 to 573 s each on 16 vCPUs (AMD EPYC, Intel Xeon).", "levels of the glass in our DFT code, once with HSE06 and twice with dielectric-dependent PBE0, 6 runs (100 atoms): 297 to 589 s each on 16 vCPUs (AMD EPYC, Intel Xeon).", "melt and quench of the film with PET-MAD, 16 runs (112 atoms): 805 to 1,923 s each on 4 vCPUs (AMD EPYC, Intel Xeon).", "relaxation of the sheet on the film with PET-MAD and D3, 16 runs (148 atoms): 328 to 541 s each on 4 vCPUs (AMD EPYC).", "r²SCAN+rVV10 relaxation of the stack in our DFT code, 15 runs (148 atoms): 87 to 281 s each on 16 vCPUs (AMD EPYC, Intel Xeon).", "r²SCAN+rVV10 relaxation of the stack in our DFT code, with no result as it stopped with an error, 2 runs: 368 to 501 s each on 16 vCPUs (AMD EPYC, Intel Xeon)."]}